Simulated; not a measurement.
{"property": "core-level binding energies and their shifts (XPS)", "surface": "Mo(110), with half a layer of O in threefold hollows (2×1)", "species": "SiH2I2 (diiodosilane), adsorbed whole. 1 of its I is bonded to 1 Mo of the surface.", "structure_from": "r²SCAN+rVV10 in our DFT code relaxed it, after a search with a learned potential. It's the lowest structure found in which the adsorbate stays whole, but the search also met a lower product of a reaction. In that functional it lies at -0.90 eV from the clean slab and the free adsorbate.", "series": ["Core levels after adsorption of the disubstituted silanes, SiH2X2, on Mo(110), with half a layer of O in threefold hollows (2×1), changing the group X", "Core levels after adsorption of SiH2I2 on metals with adsorbed O, changing the metal, with its usual cover of O", "Core levels after adsorption of SiH2I2 on the metals, nitrides and oxides that meet in selective deposition, changing the surface"], "slab": "The slab was cut from the bulk crystal, with 4 atomic layers. The lowest 2 are held at the bulk's places. Here its cell has 64 Mo, 8 O, Si, 2 H and 2 I in all, on 1.12 nm², which makes 0.89 of the added species per nm². The pattern of O is borrowed from W(110).", "definition": "A binding energy is the energy that takes one electron out of that atom's core shell, with the other electrons relaxed and the nuclei held, as in the main line of an X-ray photoelectron spectrum (XPS). It counts from the Fermi level. For a shift from a gas, the clean face's work function is added. A shift is this line less the other, so that a positive one is a higher binding energy. Its initial-state part is the change in the depth of the shell's Kohn–Sham level without a hole, and its final-state part is the rest, which is negative where the hole is better screened. Satellites, multiplets and vibrations are left out.", "method": "Plane-wave PAW DFT in VASP 6.6.1, in r²SCAN, RPBE and PBEsol, all on that one structure, with a cutoff of 450 eV, real-space projectors, Gaussian smearing of 0.15 eV, a Γ-centred 3×3 mesh, and the Coulomb kernel cut off across the vacuum. The PAW files are Mo_sv, O, Si_GW, H and I. Each energy is the difference of two self-consistent total energies, with and without the hole (ΔSCF). The hole is spherical and has no spin, and the rest of the core is frozen. The runs have no spin. The electron goes to the Fermi level. Our own classical correction, for a charge and its mirror image with the calculated dipole, takes out the repulsion of the hole's periodic images. Charges are Bader's, from critic2, and count the hole's own. They're only a rough guide to a shift, since a hole makes its atom's basin swell, and the border between two atoms of one element moves easily. So a species' gain of Bader electrons overstates what the hole draws from the slab, most of all where its atom is bonded to the surface. A bond here is a distance within about 0.4 Å of the sum of two covalent radii.", "scale": "The calculation gives only differences, so each functional is made to match one measured line of each element, which no shift depends on: Si 2p3/2 at 107.1 eV in SiH4 gas (our estimate from the 107.3 eV that Ozaki et al., 2016 give for Si 2p, which we take for the doublet's centre); I 3d5/2 at 627.56 eV in HI gas (as given by Beach, 1985); Mo 3d5/2 at 227.9 eV from the Fermi level in molybdenum (as given by the X-Ray Data Booklet).", "known_errors": "Our lab check was on faces of metals, clean and with atoms or small molecules. r²SCAN missed 19 measured shifts of the substrate's own top atoms by 0.07 eV on average, or 20% of their mean size (RPBE by 0.06 eV and PBEsol by 0.06 eV), and by 0.1 at most, and had the right sign in 15 of the 15 of 0.2 eV or more. It missed 34 binding energies by 0.20 eV on average, or 0.05% (RPBE by 0.26 eV and PBEsol by 0.27 eV), and by 0.7 at most. In a change of those from one species or surface to another it missed by 0.29 eV, or 23% of the changes' mean size. That met our own marks. It had no case like this one, with such a species on this sort of substrate, so these values' errors may be larger. On the molecules by which we chose the PAW files, r²SCAN's shifts differed on average from those of all-electron PySCF, whose whole core relaxes, by 0.18 eV for Si (7%; 6 molecules; 0.11 eV in the final-state part alone), 0.05 eV for I (1%; 3 molecules; 0.32 eV in the final-state part alone) and 0.17 eV for Mo (3%; 4 molecules; 0.04 eV in the final-state part alone). In tests on Al, Cu or Ru, a line moved by 0.02 eV on average and 0.07 at most with the holes twice as far apart, at the same coverage (6 holes, in PBEsol); by 0.01 eV on average and 0.02 at most with a finer k-mesh (6 holes, in PBEsol); by 0.04 eV on average and 0.14 at most with a cutoff of 600 eV and exact projectors (6 holes, in r²SCAN). At the top of a tall species the holes' distance moved one by 0.11 eV. No thicker slab of a metal was tested. No shift of a surface species from a free molecule was checked against measurements, and such a one also has the error of the face's vacuum level. The lines are for this coverage, and include the field of the species in the other cells. In three PBEsol tests outside metals, a quarter of the coverage moved a line by 0.14 to 0.37 eV, or 14 to 27% of the species' change to the vacuum level. A line also depends on its structure: bonds 0.02 Å shorter moved one molecule's Hf 4f by 0.22 eV.", "substrate": {"about": "Its own lines are of a hole in a supercell of 64 atoms of the bulk crystal, at the slab's calculated lattice. The scales' crystals have lattices of their own, so even a pure metal's line can differ a little from the one that sets its scale.", "binding_energy_eV": {"Mo 3d5/2": {"r²SCAN": 227.9, "RPBE": 227.9, "PBEsol": 227.9}}, "clean_face's_work_function_eV": {"r²SCAN": 5.09, "RPBE": 4.9, "PBEsol": 5.16}, "work_function_with_the_species_in_r²SCAN_eV": 4.2}, "lines": [{"line": "Si 2p3/2", "atom": "Si1", "which_is": "Si in SiH2I2, bonded to 2 H and 2 I", "atoms_like_it_with_itself": 1, "bond_lengths_ang": {"H": [1.47, 1.48], "I": [2.44, 2.48]}, "height_over_the_clean_face's_outermost_heavy_atom_ang": 2.9, "binding_energy_eV": {"r²SCAN": 101.41, "RPBE": 101.29, "PBEsol": 101.31}, "shifts": [{"from": "free SiH2I2's Si bonded to 2 H and 2 I", "eV": {"r²SCAN": -1.52, "RPBE": -1.65, "PBEsol": -1.5}, "initial-state_part_in_r²SCAN_eV": 1.0, "final-state_part_in_r²SCAN_eV": -2.52}], "in_r²SCAN": {"bader_charge_without_and_with_the_hole_e": [2.3, 0.91], "species'_gain_of_bader_electrons_with_the_hole": 0.87, "correction_for_the_hole's_images_already_included_eV": -0.01}}, {"line": "I 3d5/2", "atom": "I2", "which_is": "I in SiH2I2, bonded to Si, and to Mo of the surface", "atoms_like_it_with_itself": 1, "bond_lengths_ang": {"Si": [2.48], "surface Mo": [3.11]}, "height_over_the_clean_face's_outermost_heavy_atom_ang": 1.9, "binding_energy_eV": {"r²SCAN": 620.57, "RPBE": 620.54, "PBEsol": 620.49}, "shifts": [{"from": "free SiH2I2's I bonded to Si", "eV": {"r²SCAN": -0.98, "RPBE": -1.15, "PBEsol": -1.0}, "initial-state_part_in_r²SCAN_eV": 1.47, "final-state_part_in_r²SCAN_eV": -2.45}], "in_r²SCAN": {"bader_charge_without_and_with_the_hole_e": [-0.46, -0.01], "species'_gain_of_bader_electrons_with_the_hole": 0.65, "correction_for_the_hole's_images_already_included_eV": -0.02}}, {"line": "I 3d5/2", "atom": "I3", "which_is": "I in SiH2I2, bonded to Si", "atoms_like_it_with_itself": 1, "bond_lengths_ang": {"Si": [2.44]}, "height_over_the_clean_face's_outermost_heavy_atom_ang": 2.2, "binding_energy_eV": {"r²SCAN": 620.53, "RPBE": 620.49, "PBEsol": 620.43}, "shifts": [{"from": "free SiH2I2's I bonded to Si", "eV": {"r²SCAN": -1.02, "RPBE": -1.2, "PBEsol": -1.06}, "initial-state_part_in_r²SCAN_eV": 1.22, "final-state_part_in_r²SCAN_eV": -2.24}], "in_r²SCAN": {"bader_charge_without_and_with_the_hole_e": [-0.5, 0.01], "species'_gain_of_bader_electrons_with_the_hole": 0.63, "correction_for_the_hole's_images_already_included_eV": -0.03}}, {"line": "Mo 3d5/2", "atom": "Mo4", "which_is": "surface Mo bonded to O and 10 Mo, and to I of the species", "atoms_like_it_with_itself": 1, "bond_lengths_ang": {"O": [2.08], "Mo": "2.60 to 3.23", "species I": [3.11]}, "height_over_the_clean_face's_outermost_heavy_atom_ang": -1.1, "binding_energy_eV": {"r²SCAN": 228.07, "RPBE": 228.03, "PBEsol": 228.03}, "shifts": [{"from": "the substrate's own line", "eV": {"r²SCAN": 0.18, "RPBE": 0.13, "PBEsol": 0.14}, "initial-state_part_in_r²SCAN_eV": 0.33, "final-state_part_in_r²SCAN_eV": -0.15}], "in_r²SCAN": {"bader_charge_without_and_with_the_hole_e": [0.39, -0.04], "correction_for_the_hole's_images_already_included_eV": 0.0}}], "agreement_of_the_functionals": {"shifts_whose_sign_they_agree_on": 4, "shifts_whose_sign_they_disagree_on": 0, "their_mean_span": "0.14 eV, or 15% of the shifts' mean size"}, "clean_face's_top_atoms'_binding_energies_in_r²SCAN_eV": ["Mo bonded to 2 O and 10 Mo, 1.1 Å deep: 228.29", "Mo bonded to O and 10 Mo, 1.2 Å deep: 228.05", "Mo bonded to 14 Mo, 3.4 Å deep: 228.01"], "structure": {"about": "In Å, with z along the outward normal. The atoms with lines are numbered, and the rest of the species and the slab's nearest atoms follow.", "cell_ang": [[10.891, 0.0, 0.0], [-3.63, 10.268, 0.0], [0.0, 0.0, 23.0]], "atoms": ["Si1 0.00 0.00 0.00", "I2 -0.38 -2.25 -0.98", "I3 -1.83 1.49 -0.65", "Mo4 0.42 -1.84 -3.96", "H -0.06 -0.19 1.46", "H 1.29 0.52 -0.48", "O 1.93 -0.93 -2.85", "Mo -2.18 -1.92 -3.99", "O 0.97 1.58 -2.88", "Mo 1.34 -4.38 -4.05", "Mo -0.38 -3.16 -6.24", "Mo 1.45 -0.60 -6.19", "Mo -0.47 0.76 -4.07", "Mo 3.29 -1.92 -3.99", "O 2.76 -3.55 -2.86", "Mo -1.28 -0.60 -6.24", "Mo -1.27 -4.50 -4.00", "Mo 2.39 0.65 -4.01", "Mo 2.34 -3.16 -6.19", "O -2.71 -3.57 -2.88", "O -4.51 1.59 -2.87"]}, "run_times": ["the ground state of a slab in VASP, in PBEsol and then RPBE and then r²SCAN (77 atoms): 2,492 s on 16 vCPUs (Intel Xeon).", "a core hole of a slab in VASP, in PBEsol and then RPBE and then r²SCAN, 4 runs (77 atoms): 3,346 to 5,541 s each on 16 vCPUs (AMD EPYC, Intel Xeon)."]}